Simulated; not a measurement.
{"formula": "KGaSi", "space_group": "P-6m2", "property": "refractive index and optical absorption", "method": {"name": "r²SCAN by independent particles, moved to HSE06's gap, without excitons, local fields, phonons or spin–orbit coupling", "program": "dft", "known_error": "In our tests on 54 crystals with direct gaps over 1.2 eV, it missed the refractive index measured below the gap by 3% on average, while Abbe numbers were about a quarter too high, and absorption near the edge was often only half the measured."}, "caution": "Some of these results are doubtful; see the notes after them.", "values": {"refractive_index_at_long_wavelengths": 3.64, "electronic_permittivity": 13.2, "refractive_index_at_589_nm": 2.96, "refractive_index_at_589_nm_by_polarisation": {"across c": 3.29, "along c": 2.46}, "birefringence_at_long_wavelengths": 1.865, "birefringence_at_589_nm": 0.825, "abbe_number": null, "onset_of_direct_absorption_at_1_per_μm_eV": 0.96, "onset_above_band_gap_eV": 0.43, "onset_of_direct_absorption_at_10_per_μm_eV": 1.02, "direct_absorption_at_589_nm_per_μm": 33, "efficiency_of_an_ideal_solar_cell_0.5_μm_thick_by_direct_absorption_percent": 12.0}, "structure": {"cell": {"a": 4.147, "c": 5.444}, "sites": [["K", "1a", 0, 0, 0], ["Ga", "1d", "1/3", "2/3", 0.5], ["Si", "1f", "2/3", "1/3", 0.5]], "relaxed_in": "r²SCAN", "starting_structure": "a calculated one from the Alexandria database"}, "ground_state": {"method": "r²SCAN", "program": "dft", "energy_above_hull_meV_per_atom": 0, "magnetic_order": "none"}, "notes_on_the_results": {"notes": ["Every transition is moved up by 0.25 eV, which makes the least direct gap 0.96 eV, as in HSE06. The band gap in HSE06 is 0.53 eV, and without phonons nothing is absorbed between the two.", "The transition across r²SCAN's least direct gap, at H, is allowed: its Kane energy 2|p|²/m is 1.58 eV, as a mean over polarisations (2.4 across c and 0.00 along c).", "Some polarisation reaches 1 per μm at 0.96 eV, and at 1.97 eV all of them do, a spread of 1.01 eV. By axis, it is first reached at 0.96 eV across c and 1.97 eV along c.", "Up to 8 eV, the mean ε₂, smoothed by 0.1 eV, has peaks of 13 at 1.5 eV, 18 at 3.7 eV, 4.2 at 6.7 eV and 4.2 at 7.7 eV.", "Light of 589 nm lies above the direct gap, so the index there is the real part of a complex one, which we haven't tested and which can change fast with the wavelength. The mean index doesn't rise from 656 nm to 486, where it is 2.86 and 2.70, so it has no Abbe number.", "Sunlight (AM1.5G) offers 65.9 mA/cm² above the band gap of 0.53 eV, of which a film 500 nm thick on a mirror, with no reflection at its front, absorbs 50.3 by direct transitions. With only the radiative loss of a perfect absorber with that gap, a film's efficiency would be 12.0%.", "Spin–orbit coupling, which is left out, narrows the band gap by 0.05 eV, and may move the onsets by as much.", "The onsets share the error of HSE06's gap. In our tests on 27 semiconductors to which it gave under 1 eV, HSE06 missed the measured gap by 0.2 eV on average.", "The remaining notes are on the crystal's structure and ground state.", "In r²SCAN, a gap as narrow as this crystal's is often half the real one, or less."]}, "run_times": {"this_property": ["HSE06 single point with band energies (3 atoms, 245 k-points, bands at 6 k-points): 16 s on 16 vCPUs (Intel Xeon).", "r²SCAN single point with independent-particle optics (3 atoms, 567 k-points, 29 bands, k·p interpolation between the k-points): 26 s on 4 vCPUs (Intel Xeon).", "r²SCAN single point with independent-particle optics (3 atoms, 567 k-points, 1 k-point for the optics, 6 empty bands): 9 s on 4 vCPUs (Intel Xeon).", "Together these used 6.6 vCPU-minutes."]}}